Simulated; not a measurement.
{"formula": "Ca3IrSn3", "space_group": "C2/m", "property": "Mössbauer parameters", "of": {"nucleus": "193Ir"}, "method": {"name": "r²SCAN", "program": "dft", "known_error": "These runs use's own PAW data, which differ from the ground state's."}, "notes": ["Spin–orbit coupling is left out, which can move the gradients at and beside Ir and Sn. In our tests it moved some heavy elements' by next to nothing, and Bi's in Bi₂Se₃ by over half."], "structure": {"cell": {"a": 11.262, "b": 4.607, "c": 15.261, "beta": 109.16}, "sites": [["Ca", "4i", 0.0221, 0, 0.3852], ["Ca", "4i", 0.0985, 0, 0.919], ["Ca", "4i", 0.2408, 0, 0.2398], ["Ir", "4i", 0.2576, 0, 0.6113], ["Sn", "4i", 0.3426, 0, 0.4618], ["Sn", "4i", 0.3837, 0, 0.9226], ["Sn", "4i", 0.4661, 0, 0.7599]], "relaxed_in": "r²SCAN", "starting_structure": "a calculated one from the Alexandria database"}, "values": {"sites": {"Ir": {"isomer_shift_mm_per_s": 0.04, "quadrupole_splitting_mm_per_s": 2.47, "Vzz_1e21_V_per_m2": 15.3, "asymmetry": 0.54, "Vzz_axis": "towards a neighbouring Sn"}}}, "ground_state": {"method": "r²SCAN", "program": "dft", "energy_above_hull_meV_per_atom": 0, "magnetic_order": "none"}, "notes_on_the_results": {"notes": ["The parameters are for atoms at rest. Velocities are for the γ ray of 73 keV. The splitting has the sign of eQVzz, for the ground level's tabulated quadrupole moment Q of +751 mb (Stone, IAEA, INDC(NDS)-0833, 2021).", "By Löwdin's projections in the DFT code, Ir's d orbitals hold 8.26 electrons, and dxy + dx²−y² − (dxz + dyz)/2 − dz² is −0.08, with z along the axis of Vzz. These counts move charge from anions to cations, so they compare only between sites with like neighbours, and to about 0.03 electron. A positive imbalance makes Vzz more positive, but uneven p orbitals, which aren't counted, often outweigh it.", "The isomer shift is against Ir metal, from the density at the nucleus by a straight line that is fitted to the measured shifts of 7 sites. So few sites make the known error itself unsure, and five of them are complex ions, which we calculated in salts of our own choice."]}, "run_times": {"this_property": ["r²SCAN single point with electric field gradients (14 atoms, 540 k-points): 50 s on 16 vCPUs (Intel Xeon).", "r²SCAN single point with electric field gradients on a coarser k-mesh as a check (14 atoms, 288 k-points): 3.4 min on 4 vCPUs (Intel Xeon).", "r²SCAN single point (14 atoms, 288 k-points): 22 s on 16 vCPUs (AMD EPYC).", "Together these used 33 vCPU-minutes."]}}